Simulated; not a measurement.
{"formula": "Ag3BiSe4", "space_group": "C2/m", "property": "band gap", "method": {"name": "HSE06, without phonons or spin–orbit coupling, but for the values that name the coupling", "program": "dft", "known_error": "In our tests HSE06 closed several narrow gaps, of up to 0.3 eV, and an optical one of 0.75 eV. A zero can also be false where the real crystal has a lower symmetry."}, "notes": ["The calculation keeps the crystal's symmetry, so it could miss a gap that needs orbitals or charges to order, or atoms to pair."], "structure": {"cell": {"a": 11.032, "b": 8.075, "c": 4.18, "beta": 90.61}, "sites": [["Ag", "2a", 0, 0, 0], ["Ag", "4f", 0.25, 0.25, 0.5], ["Bi", "2b", 0, 0.5, 0], ["Se", "4h", 0, 0.2436, 0.5], ["Se", "4i", 0.2399, 0, 0.8864]], "relaxed_in": "r²SCAN", "starting_structure": "a calculated one from the Alexandria database"}, "values": {"band_gap_eV": 0.0, "band_gap_with_spin_orbit_eV": 0.0}, "ground_state": {"method": "r²SCAN", "program": "dft", "energy_above_hull_meV_per_atom": 28, "band_gap_eV": 0.0, "band_gap_with_spin_orbit_eV": 0.0, "magnetic_order": "none"}, "notes_on_the_results": {"notes": ["When HSE06 is made self-consistent with spin–orbit coupling, there is still no gap."]}, "run_times": {"this_property": ["HSE06 single point with band energies (8 atoms, 105 k-points, bands at 11 k-points): 1.9 min on 16 vCPUs (AMD EPYC).", "HSE06 single point (8 atoms, 105 k-points): 46 s on 16 vCPUs (AMD EPYC).", "r²SCAN+SOC single point with band energies (8 atoms, 144 k-points, with a search for the band edges): 5.6 min on 16 vCPUs (AMD EPYC).", "HSE06+SOC single point with band energies (8 atoms, 105 k-points, bands at 3 k-points): 7.5 min on 32 vCPUs (AMD EPYC).", "Together these used 6.2 vCPU-hours."]}}